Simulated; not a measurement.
{"formula": "NiTiAsO6", "space_group": "P-31c", "property": "effective masses", "method": {"name": "r²SCAN+U without spin–orbit coupling or phonons, as the bare bands' conductivity masses, averaged over each edge's carriers at 300 K", "program": "The DFT code and BoltzTraP2 26.3.1"}, "notes": ["A carrier's mass is the harmonic mean over directions.", "The distance to the next band is the least at one k-point, among the states within 0.1 eV of the edge.", "The masses are averaged over magnetic domains.", "The moments are held in their order, which a real crystal may have lost at 300 K. Another order, even of nearly the same energy, can halve or double a heavy mass.", "These masses can depend strongly on the U, and with the same U two codes differed by a quarter in one of our tests. Real carriers in such a crystal may hop as small polarons, which are left out.", "The remaining notes are on the crystal's structure and ground state.", "In our tests on oxides, the gap in r²SCAN with a U missed measured ones by 0.5 eV on average, and was about as often too wide as too narrow.", "r²SCAN+U can choose the wrong magnetic order, or give one to a crystal that really has none."], "caution": "Some of these results are doubtful; see the notes after them.", "structure": {"cell": {"a": 4.959, "c": 8.515}, "sites": [["Ni", "2b", 0, 0, 0], ["Ti", "2c", "1/3", "2/3", 0.25], ["As", "2d", "2/3", "1/3", 0.25], ["O", "12i", 0.0194, 0.3619, 0.6326]], "relaxed_in": "r²SCAN+U (U = 2.4 eV on Ni and 1.4 eV on Ti)", "starting_structure": "a calculated one from the Alexandria database"}, "values": {"electron_mass_mₑ": 3.9, "electron_masses_by_direction_mₑ": {"in the ab plane": 4.7, "along c": 3.0}, "electron_density_of_states_mass_mₑ": 9.1, "effective_density_of_conduction_states_at_300_K_per_cm3": 6.9e+20, "distance_to_the_next_conduction_band_of_its_spin_eV": 0.0, "hole_mass_mₑ": 1.1, "hole_masses_by_direction_mₑ": {"in the ab plane": 1.7, "along c": 0.62}, "hole_density_of_states_mass_mₑ": 1.9, "effective_density_of_valence_states_at_300_K_per_cm3": 6.5e+19, "distance_to_the_next_valence_band_of_its_spin_eV": 0.21}, "ground_state": {"method": "r²SCAN+U", "program": "dft", "energy_above_hull_meV_per_atom": 169, "magnetic_order": "antiferromagnetic", "kind_of_order_is_decided_in_this_method": false}, "notes_on_the_results": {"notes": ["The gap of these bands, 0.16 eV, is well under HSE06's, 0.75, but HSE06 can overstate the gaps of such compounds, so either may be the nearer.", "The real crystal may be a metal, without these band edges.", "The magnetic cell is twice as large as the crystal's primitive cell. That folds the bands, so the next band can be the same one, brought from another wavevector.", "The remaining notes are on the crystal's structure and ground state.", "The magnetic order is undecided, since the runs disagree on how the lowest states rank.", "In its magnetic order, a distortion strains the crystal by up to 2.2% and shifts atoms by up to 0.07 Å, which is averaged out in the structure that is given."], "on_the_method": {"known_error": "We have no test on magnets or on bands as narrow as its electrons', whose masses depend strongly on the functional and the U, and whose real carriers often hop as small polarons."}}, "run_times": {"this_property": ["r²SCAN+U single point with band energies, 9 runs (36 atoms, 300 k-points, spin-polarised): from 79 s (bands at 1 k-point) to 3.4 min (bands at 282 k-points) on 16 vCPUs (AMD EPYC), summing to 21 min.", "BoltzTraP2, band interpolation and Boltzmann transport (36 atoms, 12 bands, 756 irreducible k-points): 41 s on 4 vCPUs (AMD EPYC).", "Together these used 5.8 vCPU-hours."]}}